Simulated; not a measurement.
{"formula": "La2YAg6", "space_group": "P6/mmm", "property": "plasma frequency and Fermi velocity", "method": {"name": "r²SCAN", "program": "The DFT code and BoltzTraP2 26.3.1", "known_error": "In our tests on 28 metals, its plasma frequencies missed the measured ones by 13% in the median and were mostly too high, most of all in the magnets Fe and FeSn, at 1.7 and 2.6 times the measured."}, "notes": ["BoltzTraP2 interpolated the bands from 208 irreducible k-points. The sums over the Fermi surface are at 300 K, without spin–orbit coupling. The plasma frequency is Drude's, unscreened. All electrons are taken to have one mean free path λ, which isn't calculated. Correlations that make electrons heavier are left out."], "values": {"plasma_frequency_eV": 4.32, "rms_fermi_velocity_1e5_m_per_s": 4.7, "resistivity_times_mean_free_path_1e-16_ohm_m2": 13.5, "lowest_plasma_frequency_eV": 3.51, "highest_plasma_frequency_eV": 4.67, "resistivity_times_mean_free_path_along_best_axis_1e-16_ohm_m2": 12.2, "resistivity_times_mean_free_path_along_worst_axis_1e-16_ohm_m2": 17.3}, "structure": {"cell": {"a": 8.273, "c": 3.604}, "sites": [["La", "2c", "1/3", "2/3", 0], ["Y", "1a", 0, 0, 0], ["Ag", "6k", 0.3299, 0, 0.5]], "relaxed_in": "r²SCAN", "starting_structure": "a calculated one from the Alexandria database"}, "ground_state": {"method": "r²SCAN", "program": "dft", "energy_above_hull_meV_per_atom": 35, "magnetic_order": "none"}, "notes_on_the_results": {"notes": ["The plasma frequency is 4.67 eV in the ab plane and 3.51 along c, with a root mean square of 4.32. On their own k-mesh, these sums have 0.77 states per eV and atom at the Fermi level.", "The resistivity times λ is 12.2 × 10⁻¹⁶ Ω m² in the ab plane and 17.3 along c, with a harmonic mean of 13.5."]}, "run_times": {"this_property": ["r²SCAN single point with band energies (9 atoms, 275 k-points, bands at 49 k-points): 18 s on 4 vCPUs (AMD EPYC).", "r²SCAN single point with band energies, 4 runs (9 atoms, 275 k-points): from 11 s (bands at 100 k-points) to 21 s (bands at 320 k-points) on 16 vCPUs (AMD EPYC), summing to 62 s.", "BoltzTraP2, band interpolation and Boltzmann transport, 3 runs (9 atoms, 7 bands): from 5 s (49 irreducible k-points) to 6 s (208 irreducible k-points) on 4 vCPUs (AMD EPYC), summing to 17 s.", "Together these used 19 vCPU-minutes."]}}